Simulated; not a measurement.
{"step": "HF* → F* + H*", "face": "γ-TiAl(110)", "about": "Part of a network of reactions for the thermal atomic layer deposition of TiAl on itself. The slab was cut from the crystal at rev-vdW-DF2's lattice (a = 2.808, c = 4.064 Å), and is 8.4 Å thick, with its lowest 57% of atoms held and Al outermost. Its indices are those of the usual four-atom cell, whose a is √2 times that one. In rev-vdW-DF2 it had the lowest surface energy, by only 1 to 3%, of 8 endings of 5 low-index faces that aren't polar, each in its smallest cell, at chemical potentials midway between those of the film's equilibria with its two neighbouring solids. In rev-vdW-DF2's tests of this slab with Cl, CO and an adatom, a finer k-mesh than the energies' moved an energy of adsorption by up to 0.02 eV (1.3%), a wider cell (where the site was the same) by 0.02 eV (1.4%), and more held layers by 0.09 eV (6.0%), where the percentages are of those energies' mean size. The film is taken to be this form of the crystal, though it may grow in another, or be amorphous. The clean slab has no moment in rev-vdW-DF2, but r²SCAN+rVV10 has a magnetic state that is 5 meV an atom lower, which isn't used.", "method": "Plane-wave PAW DFT in our DFT code. rev-vdW-DF2 made the structures and vibrations, from starts that learned potentials proposed, and r²SCAN+rVV10, optB88-vdW and RPBE are single points on those structures. optB88-vdW is close kin to rev-vdW-DF2, so their agreement shows little, and RPBE has no dispersion, so it binds large fragments too weakly. A star marks what is adsorbed. Each fragment is alone in its cell on a clean face, where a film that grows is crowded and rough. Energies are electronic, with no zero-point energy unless they say so. The slab is Al48Ti36, with its lowest 48 atoms held, in a cell of 1.37 nm² by 25 Å, with a dipole correction. Its k-mesh is 2×2 shifted for structures and 3×3 for energies, which are extrapolated from a Gaussian smearing of 0.2 eV. Each energy had a search for lower electronic states. rev-vdW-DF2's also tested for a magnet, and the other methods have spin only where it found one. Wavenumbers are with the slab held still, so by the reduced mass the stretch of a bond to one of its atoms is too low, by up to about half where that atom is much the lighter. Reactants and products are each at their lowest found, and apart, from runs that aren't among those timed here. Free molecules and solids were relaxed in rev-vdW-DF2 too, in cells and meshes of their own, and each method has one cutoff for them and the slab. Atoms count as bonded within 1.22 times the sum of their covalent radii plus 0.1 Å, and hollows of different stacking aren't told apart.", "search": "The learned potential PET-MAD began 18 scans and 40 guesses with the bonds half made, and refined the lowest, which it also tried at 24 other places. Another learned potential climbed from 32 copies of the lowest tops. DFT tried 2 of the lowest paths, and a lower one may exist. Moves between sites and conformers are taken to be faster than the step. One calculator jumped between all these structures, which is the likely cause of any warning on its trajectory's energy.", "known_errors": ["Against 15 barriers of small molecules on Ru, Rh, Ir and NiAl, derived from measurements (three are those of functionals that match molecular beams, one of them RPBE), the mean absolute error was 0.41 eV (46% of the mean size) in rev-vdW-DF2, 0.50 (55%) in r²SCAN+rVV10, 0.35 (39%) in optB88-vdW and 0.16 (18%) in RPBE. On average rev-vdW-DF2 put the 7 from the gas 0.56 eV (77%) too low, the 5 splittings on the surface 0.29 eV (31%) too low and the 3 recombinations 0.28 eV (22%) too high. In rev-vdW-DF2, 29 differences between them of over 0.2 eV (0.87 on average) were 58% off, and 86% had the right sign. So rev-vdW-DF2 missed our pass mark (0.2 eV and 25%, with differences under 50% off and 85% right in sign). RPBE met it. Trends between faces are barely tested. No measured case had a halogen, a precursor or a large ligand, or was on Mo or a silicide.", "A random 162 steps were searched again on PET-MAD alone, about three times as hard and from another seed. In rev-vdW-DF2 its top was over 0.1 eV lower (about 14% of a typical barrier) in 24, and that much higher in 11. Only 10 of the lower ones were converged saddles that lead to the products, and those were at most 0.5 eV lower.", "As a test of the program alone, VASP made r²SCAN+rVV10 single points on the same structures for 1099 steps of smaller fragments without spin. Its barriers differed from our DFT code's by a mean 0.004 eV (0.6% of their mean size), and by at most 0.03."], "outcome": "The top is a saddle that was converged on DFT's forces, with a negative curvature along its mode. DFT relaxations from its two sides gave the structures before and after it. Those could stop at 0.05 eV/Å, so either may be a shelf and no true minimum.", "reaction_energy_eV": {"rev-vdW-DF2": -1.77, "r²SCAN+rVV10": -1.86, "optB88-vdW": -1.85, "RPBE": -1.44, "range": "0.42 eV, 24% of their mean size (0.09 eV without RPBE)", "signs": "agree"}, "in_rev-vdW-DF2": {"apart": {"HF*": "no bond to the slab", "F*": "F to 2 Al", "H*": "H to 1 Al and 2 Ti"}, "along_the_path": {"before": {"eV_against_the_top_on_the_structures_mesh": -0.25, "parting_F1–H2_Å": 1.01, "bonded": "F to 1 Al"}, "top": {"eV_against_the_top_on_the_structures_mesh": 0.0, "parting_F1–H2_Å": 1.14, "bonded": "F to 1 Al"}, "after": {"eV_against_the_top_on_the_structures_mesh": -1.61, "parting_F1–H2_Å": 2.49, "bonded": "F to 1 Al; H to 2 Al and 1 Ti"}}, "at_the_top": {"bonds_to_the_slab_Å": {"F1–Al(s)": [1.94]}, "own_bonds_Å": {"F1–H2": 1.14}, "bader_charge_e": -0.61, "bader_charges_e": {"F1": -0.81, "H2": 0.2}, "work_function_eV": {"clean": 4.29, "with_it": 4.4}, "largest_move_of_a_slab_atom_Å": 0.14, "wavenumbers_cm-1": "808i 86 157 401 462 1219", "structure_Å": "F1 0.00 0.00 1.86; H2 0.38 0.86 1.21; Al(s) -0.59 -0.55 0.10"}}, "notes": ["No barrier was sought between the gas and its adsorbed state."], "run_times": ["a search for a fragment's poses with the learned potential PET-MAD (86 atoms): 147 s on 16 vCPUs (AMD EPYC).", "a search for a step's saddles with the learned potential PET-MAD (86 atoms): 1,805 s on 16 vCPUs (Intel Xeon).", "rev-vdW-DF2 search for a saddle and its ends in our DFT code, with the learned potential PET-MAD choosing the steps (86 atoms): 3,498 s on 16 vCPUs (Intel Xeon).", "rev-vdW-DF2 relaxation of a slab in our DFT code (84 atoms): 24 s on 16 vCPUs (AMD EPYC).", "rev-vdW-DF2 single point on a slab in our DFT code, with a search for lower electronic states, 3 runs (84 to 86 atoms): 22 to 470 s each on 16 vCPUs (AMD EPYC, Intel Xeon).", "r²SCAN+rVV10 single point on a slab in our DFT code, with a search for lower electronic states, 2 runs (84 to 86 atoms): 85 to 380 s each on 16 vCPUs (AMD EPYC, Intel Xeon).", "optB88-vdW single point on a slab in our DFT code, with a search for lower electronic states, 2 runs (84 to 86 atoms): 35 to 57 s each on 16 vCPUs (AMD EPYC, Intel Xeon).", "RPBE single point on a slab in our DFT code, with a search for lower electronic states, 2 runs (84 to 86 atoms): 26 to 126 s each on 16 vCPUs (AMD EPYC, Intel Xeon).", "searches for saddles and their ends with a learned potential, and not DFT (86 atoms): 10 s on one shared H100.", "rev-vdW-DF2 force constants of an adsorbate by finite differences in our DFT code (86 atoms): 205 s on 16 vCPUs (AMD EPYC)."]}